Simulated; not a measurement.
{"formula": "Ti6In2Si", "space_group": "P-62m", "property": "magnetic moments under pressure", "method": {"name": "r²SCAN, from cells of slightly less and more volume with the shape and atoms relaxed, at 0 K", "program": "dft", "known_error": "In our tests of r²SCAN on three strongly magnetic metals, the net moment's fall with pressure was within 12% of the measured one in two of them, but three times too small in YFe₂, and in 29 crystals whose d ln m/d ln V was 1 or more, another meta-GGA found no magnetic order in half, and typically differed by a factor of two in the rest."}, "notes": ["The remaining notes are on the crystal's structure and ground state.", "r²SCAN can give a metal moments that are too large, or that the real one lacks, and can choose the wrong order."], "caution": "The crystal's structure or ground state is in some doubt; see the notes after the results.", "structure": {"cell": {"a": 7.546, "c": 3.302}, "sites": [["Ti", "3f", 0.2529, 0, 0], ["Ti", "3g", 0.6383, 0, 0.5], ["In", "2c", "1/3", "2/3", 0], ["Si", "1b", 0, 0, 0.5]], "relaxed_in": "r²SCAN", "starting_structure": "a calculated one from the Alexandria database"}, "values": {"log_moment_slope_with_log_volume": 1.85, "hydrostatic_bulk_modulus_GPa": 104}, "ground_state": {"method": "r²SCAN", "program": "dft", "energy_above_hull_meV_per_atom": 44, "magnetic_order": "antiferromagnetic"}, "notes_on_the_results": {"notes": ["With 2% less and more volume (steps of 0.02 in ln V), and the shape and atoms relaxed, in the same magnetic order, the pressure changes by +2.17 and −1.98 GPa, which is a bulk modulus of 104 GPa. Each 1% of volume changes a by 0.28% and c by 0.44%.", "The integral of the spin density's size, which is 0.58 μB per atom, changes by −3.78% when squeezed and by +3.63% when stretched, so d ln m/d ln V is 1.85.", "The remaining notes are on the crystal's structure and ground state.", "In its magnetic order, a distortion strains the crystal by up to 0.3%, which is averaged out in the structure that is given."]}, "run_times": {"this_property": ["r²SCAN relaxation in a fixed cell, 8 runs (18 atoms, 300 k-points, spin-polarised): from 2.6 min (2 steps) to 5.0 min (4 steps) on 16 vCPUs (Intel Xeon), summing to 31 min."]}}